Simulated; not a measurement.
{"formula": "CoIrZnGa", "space_group": "F-43m", "property": "magnetic ground state among collinear orders", "method": {"name": "r²SCAN", "program": "dft", "known_error": "On metals of V to Ni other than oxides and halides in our tests, it told rightly whether a magnet has a net moment or is an antiferromagnet in 82 of 96, made strong magnets' net moments 14% too large on average, and gave moments to 13 of 22 that have no magnetic order. Its competing phases and elements may have used any of our builds. Put on one zero, their energies agreed within 0.13 meV per atom in nine of ten, but about one magnetic run in fifty ended in another state."}, "notes": ["The moments are spins alone, and a site's is that within a sphere whose radius is about 0.4 of its atom's shortest bond.", "The values with spin–orbit coupling rest on a further run, with no atom moved and the spins started along c. All the others leave it out.", "r²SCAN puts the magnetic metals Cr, Fe and Co too low in energy beside many of their compounds, so one that has been made can seem unstable, most of all where that element is among its competing phases.", "Plain r²SCAN's moments in the antiferromagnetic metals that we tested were about right where the measured ones are large, but 1 to 2 μB too high where those are about 2 μB or less. Plain r²SCAN also gives moments, small or large, to many metals that have no magnetic order."], "caution": "Some of these results are doubtful; see the notes after them.", "values": {"magnetic_order": "antiferromagnetic", "kind_of_order_is_decided_in_this_method": true, "net_moment_μB_per_formula_unit": 0.0, "site_moments_μB": {"Co": [1.34, -1.34]}, "with_spin_orbit": {"sizes_of_spin_moments_μB": {"Co": 1.33}}, "without_it_on_the_same_k_points": {"sizes_of_spin_moments_μB": {"Co": 1.34}}, "list_of_orders": [{"order": "the ground state's order (spins opposed in half of the Co–Co pairs at 4.15 Å)", "energy_meV_per_magnetic_atom": -144}, {"order": "no moments", "energy_meV_per_magnetic_atom": 0}, {"order": "spins opposed in 2/3 of the Co–Co pairs at 4.15 Å", "energy_meV_per_magnetic_atom": 21}]}, "structure": {"cell": {"a": 5.919}, "sites": [["Co", "4a", 0, 0, 0], ["Ir", "4b", 0.5, 0.5, 0.5], ["Zn", "4c", 0.25, 0.25, 0.25], ["Ga", "4d", 0.75, 0.75, 0.75]], "relaxed_in": "r²SCAN", "starting_structure": "a calculated one from the Open Quantum Materials Database"}, "ground_state": {"method": "r²SCAN", "program": "dft", "energy_above_hull_meV_per_atom": 37}, "notes_on_the_results": {"notes": ["By their coarse meshes of k-points, the list's energies can be several meV off.", "Spins are opposed in half of the Co–Co pairs at 4.19 Å and in all at 5.92 Å. The spins form alternating (111) layers, 3.4 Å apart. Only some starts reach its moments, and DFT often gives such a metal moments that the real one lacks, so this one's may not be real.", "This is the lowest state found from six collinear starts. The list's distances and energies, per Co, are from rougher runs with fewer k-points, on the structure relaxed from parallel spins. With the two compared states relaxed and with the full k-points, this state lies 165 meV per Co below the state without moments."]}}